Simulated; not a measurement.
{"property": "migration barrier of a dopant or an impurity", "host": "Al", "host_structure": "fcc", "guest": "Cr", "defect": "Cr on a site of Al, paired with a vacancy of Al", "definition": "The highest point of the lowest path that was found on which the guest can travel without end in at least one direction, counted from the defect's lowest form (a form is a relaxed local minimum). As for diffusion in equilibrium, the path needn't pass through that form, though a guest that starts there has to get out of it first. Only paths on which the vacancy stays within 4.0 Å of the guest's site count, so the path has any way that the vacancy needs round the guest as well as their exchange. It leaves out the energy to form the vacancy.", "method": "Plane-wave PAW DFT in our DFT code, on the host's r²SCAN lattice, with the supercell fixed and all atoms free. Forms were relaxed from many starts and joined by climbing-image elastic bands, in r²SCAN at 420 eV, in 108 sites with 3×3×3 k-points. In all it took 9 relaxations and 7 bands in r²SCAN. r²SCAN's barrier is from single points on the deciding structures, at 520 eV with 6×6×6 k-points. The moments were free, from one start in which none was reversed. There is no zero-point, thermal, spin–orbit or added dispersion term.", "known_errors": "r²SCAN missed 10 measured activation energies of solutes in Cu and Al by 0.23 eV on average (at worst 0.56 too low). No other host was checked. The search can miss a lower form or path. A second one, with other random starts and twice the effort, moved 3 of 97 barriers by over 0.1 eV. VASP, on the same structures, came within 0.02 eV of 18 r²SCAN barriers of closed-shell defects in hosts with a gap, on average, and 0.11 at worst.", "doubts": ["Some of these results are doubtful; see the notes after them."], "migration_barrier_eV": {"r2SCAN": 1.4}, "r2SCAN_barrier_is_for_travel": "in all three dimensions", "highest_hop_in_which_the_guest_moves": {"top_over_the_lowest_form_eV": {"r2SCAN": 1.4}, "top_over_its_own_lower_end_in_r2SCAN_as_relaxed_eV": 1.23}, "diffusion_by_thermal_vacancies": {"about": "The activation energy is the formation energy, less the binding (positive if they attract), plus the migration barrier, all in r²SCAN.", "r2SCAN_vacancy_formation_eV": 0.79, "r2SCAN_binding_of_the_lowest_pair_eV": 0.05, "r2SCAN_activation_energy_eV": 2.14}, "directions": {"about": "These are r²SCAN's as relaxed, and those by extent count from form A. Directions and planes are in the conventional cell, and stand for their equivalents, which together may span more dimensions than one path does. All but the lowest had a lighter search, and so are upper bounds.", "r2SCAN_barriers_by_extent_of_travel_eV": {"in all three dimensions": 1.39}}, "path": {"about": "Structures and energies here are r²SCAN's as relaxed, before the final single points, and energies count from form A. A letter stands for all of a form's copies by symmetry, and a hop may be taken either way. Up to five of the lowest forms are listed, with those on the path. Other atoms than those named may lie well off their sites.", "forms": {"A": {"r2SCAN_energy_eV": 0.0, "is": "Cr on a site of Al, with a site of Al empty 4.0 Å from its own. Nearest to the guest are 12 Al at 2.77 to 2.79 Å."}, "B": {"r2SCAN_energy_eV": 0.17, "is": "Cr on a site of Al, with a site of Al empty 2.8 Å from its own. Nearest to the guest are 11 Al at 2.75 to 2.78 Å."}}, "hops": [{"hop": 1, "between": ["B", "A"], "largest_moves": "Al by 2.8 Å", "r2SCAN_energies_along_it_eV": [0.17, 0.32, 0.72, 0.92, 0.86, 0.44, 0.13, 0.0]}, {"hop": 2, "between": ["B", "B"], "largest_moves": "Cr by 2.9 Å", "r2SCAN_energies_along_it_eV": [0.17, 0.4, 1.13, 1.39, 1.22, 0.78, 0.4, 0.17], "is_the_highest": true}], "a_sequence_of_hops_that_repeats": [1, 2, 1], "at_the_highest_saddle": "Nearest to the guest are 4 Al at 2.58 Å and 4 Al at 3.01 Å."}, "r2SCAN_as_relaxed_by_sites_in_the_supercell_eV": {"108": 1.4}, "structures": {"about": "The cells are the host's r²SCAN ones. The atoms are those within 4.5 Å of the guest, in Å from it, as r²SCAN relaxed them. The saddle needn't lie beside the lowest form.", "space_group": "Fm-3m (225)", "conventional_cell_ang": [[3.992, 0.0, 0.0], [0.0, 3.992, 0.0], [0.0, 0.0, 3.992]], "supercell_ang": [[0.0, 0.0, 11.975], [11.975, 0.0, 0.0], [0.0, 11.975, 0.0]], "lowest_form": ["Cr 0.00 0.00 0.00", "Al -1.96 -1.95 0.00", "Al -1.96 0.00 -1.95", "Al -1.96 1.95 0.00", "Al -1.96 0.00 1.95", "Al 0.03 -1.97 -1.97", "Al 0.03 -1.97 1.97", "Al 0.03 1.97 -1.97", "Al 0.03 1.97 1.97", "Al 1.99 -1.96 0.00", "Al 1.99 0.00 -1.96", "Al 1.99 1.96 0.00", "Al 1.99 0.00 1.96", "Al 0.02 -4.00 0.00", "Al 0.02 0.00 -4.00", "Al 0.02 4.00 0.00", "Al 0.02 0.00 4.00", "Al 4.04 0.00 0.00"], "highest_saddle": ["Cr 0.00 0.00 0.00", "Al -1.01 1.01 -2.15", "Al -1.01 1.01 2.15", "Al 1.01 -1.01 -2.15", "Al 1.01 -1.01 2.15", "Al -0.92 2.86 0.00", "Al -2.86 0.92 0.00", "Al 2.87 -0.92 0.00", "Al 0.92 -2.87 0.00", "Al 1.01 2.96 -1.99", "Al 1.01 2.96 1.99", "Al -2.96 -1.01 1.99", "Al -2.96 -1.01 -1.99", "Al 2.96 1.01 -1.99", "Al -1.01 -2.96 -1.99", "Al 2.96 1.01 1.99", "Al -1.01 -2.96 1.99", "Al 2.97 2.97 0.00", "Al -2.97 -2.97 0.00", "Al 1.02 1.01 -4.05", "Al -1.01 -1.02 -4.05", "Al 1.02 1.01 4.05", "Al -1.01 -1.02 4.05"]}, "notes_on_the_results": {"doubts": ["The lowest form has the vacancy as far from the guest as the definition allows, so they may repel, and be kept together only by the definition. r²SCAN's barrier counts from a separation of 4.0 Å, and leaves out any work to bring the vacancy there."]}, "warnings_in_any_run_including_those_set_aside": {"cutoff_below_recommended": "The cutoff of 420 eV is below the recommended 500 eV."}, "run_times": ["a stretch of the search, which is many r²SCAN relaxations and elastic bands, in our DFT code (107 atoms): 4,426 s on 32 vCPUs (AMD EPYC).", "r²SCAN single point, at the higher cutoff and on the finer mesh, in our DFT code, 3 runs (107 atoms): 89 to 136 s each on 16 vCPUs (AMD EPYC).", "r²SCAN single point, at the higher cutoff and on the finer mesh, in our DFT code, 6 runs (107 atoms): 408 to 1,012 s each on 32 vCPUs (AMD EPYC, Intel Xeon).", "r²SCAN relaxation and single point of a cell without the pair, in our DFT code, 3 runs (107 to 108 atoms): 369 to 530 s each on 16 vCPUs (AMD EPYC).", "r²SCAN relaxation and single point of a cell without the pair, in our DFT code, 2 runs (108 atoms): 415 to 605 s each on 32 vCPUs (AMD EPYC)."]}